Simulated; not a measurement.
{"formula": "Li7TaO6", "space_group": "R3", "property": "lattice thermal conductivity", "of": {"temperature_K": 600}, "method": {"name": "the phonons' Boltzmann equation with three-phonon, four-phonon and isotope scattering, and wave-like tunnelling between branches, on forces from r²SCAN", "program": "The DFT code, phono3py 4.13 and FourPhonon 1.3, with our own scripts for the force constants", "known_error": "In our tests near 300 K, some in PBEsol, crystals that were too anharmonic for this method or had imaginary modes came out at 0.3 to 4 times the measured value."}, "notes": ["The crystal is taken as perfectly ordered, and any mixing of its elements on one kind of site, as in a solid solution, would usually lower the conductivity, and greatly if their masses differ widely.", "Wavevectors q are in the reciprocal axes of the conventional cell.", "The values leave out spin–orbit coupling.", "The remaining notes are on the crystal's structure and ground state.", "In a wide-gap oxide of Ti, V, Nb, Ta, Mo or W, the gap in r²SCAN is typically 0 to 15% below the measured edge of absorption, by our tests."], "caution": "Some of these results are doubtful; see the notes after them.", "values": {"conductivity_W_per_m_K": null}, "structure": {"cell": {"a": 5.516, "c": 14.574}, "sites": [["Li", "3a", 0, 0, 0], ["Li", "9b", 0.0059, 0.3893, 0.4619], ["Li", "9b", 0.0163, 0.7291, 0.564], ["Ta", "3a", 0, 0, 0.3475], ["O", "9b", 0.0487, 0.6766, 0.0949], ["O", "9b", 0.0555, 0.3539, 0.932]], "relaxed_in": "r²SCAN", "starting_structure": "a calculated one from the Materials Project"}, "ground_state": {"method": "r²SCAN", "program": "dft", "energy_above_hull_meV_per_atom": 35, "magnetic_order": "none"}, "notes_on_the_results": {"notes": ["The conductivity isn't settled, since at 600 K the calculated widths of its phonons are on average 10.7% of their frequencies, and we trust this perturbation theory only up to 8%. The fitted force constants give no imaginary phonon.", "The solution itself came to 2.32 W/(m K), as a mean over directions. That and the figures below may be far off, and count as no values. In our tests, crystals that were too anharmonic mostly came out at 0.4 to 0.9 times their measured conductivities, but CuI at 4 times. The force constants were fitted to the forces in 100 randomly displaced supercells, with Born charges found by perturbation theory with r²SCAN.", "By direction, the solution came to 2.14 W/(m K) in the plane of a and b, and 2.67 along c.", "The heat capacity is 4.13 MJ/(m³ K). In displacements as large as classical thermal motion's, the cubic forces are 25% of the harmonic ones. The strongest bonds set that figure, which says little of a loosely held atom. Over all the modes, most of which carry little heat, the phonons' widths are on average 10.7% of their frequencies. Four-phonon collisions make 14% of the scattering of those that carry the heat.", "Half of the heat is carried by phonons below 67 cm⁻¹, and nine tenths below 190, in a spectrum that reaches 809. Half is carried by free paths of over 9.7 nm, in modes that hold 0.34% of the heat capacity. Half is carried by phonons that are faster than 3.5 km/s, and half by those that live longer than 2.6 ps. These medians follow whichever modes still carry the heat, so more scattering can raise them.", "By frequency, in steps of 50 cm⁻¹ from zero, the shares of the heat are 34, 45, 10, 1, 1, 1, 2 and 2%, with 4% above 400. By branch, counted from the lowest at each wavevector, the first 6 carry 24, 37, 28, 0, 0 and 0%, and the other 36 together 9%.", "These are the 8 modes with the largest shares of the heat on this mesh of 729 wavevectors, each with its number of equivalent wavevectors, its frequency, speed and lifetime, and their joint share: branch 3 at q = (1/9, 0, 0), ×6, 49 cm⁻¹, 6.0 km/s, 5.5 ps, 7.6%; branch 2 at q = (1/9, 0, 0), ×6, 34 cm⁻¹, 4.5 km/s, 9.2 ps, 7.1%; branch 1 at q = (1/9, 0, 0), ×6, 27 cm⁻¹, 3.5 km/s, 8.2 ps, 3.7%; branch 2 at q = (1/9, 0, 1/3), ×6, 40 cm⁻¹, 4.0 km/s, 6.1 ps, 3.2%; branch 3 at q = (0, 1/9, 1/3), ×6, 71 cm⁻¹, 6.0 km/s, 2.6 ps, 3.1%; branch 3 at q = (0, 0, 1/3), ×2, 50 cm⁻¹, 6.4 km/s, 5.6 ps, 3.1%; branch 3 at q = (1/9, 0, 1/3), ×6, 74 cm⁻¹, 6.0 km/s, 2.6 ps, 3.1%; branch 2 at q = (0, 0, 1/3), ×2, 32 cm⁻¹, 4.1 km/s, 12 ps, 2.8%. The modes nearest Γ also stand for the longer waves that the mesh misses, so their shares, and those of the lowest frequencies, depend on the mesh.", "It would be 9% higher without four-phonon scattering, the same with one isotope of each element, and the same by relaxation times, which treat every collision as resisting the flow. Tunnelling between modes gives 46% of it, or 1.1 W/(m K), which is left out of the shares of the heat above. Tunnelling isn't calculated again for any figure in grains, with one isotope or without four-phonon scattering. Our own correction for the longest sound waves, which phono3py's mesh samples poorly, gives 10% of the conductivity. In grains of 100 nm, whose walls scatter every phonon, it is 2.13 W/(m K), or 92% as much.", "At 600 K its phonons are strongly damped. Heat then also shifts their frequencies, which is left out, and can change the value by a third or more.", "A separate calculation of its harmonic spectrum, by frozen waves, found no imaginary mode at its own wavevectors."]}, "run_times": {"this_property": ["Drawing of randomly displaced supercells: 2 s on 4 vCPUs (AMD EPYC).", "r²SCAN single point, 78 runs: from 6 s (42 atoms, 18 k-points) to 11 s (56 atoms, 12 k-points) on 16 vCPUs, summing to 10 min.", "r²SCAN single point, 26 runs: from 9 s (42 atoms, 9 k-points) to 17 s (56 atoms, 9 k-points) on 4 vCPUs (AMD EPYC), summing to 5.7 min.", "r²SCAN DFPT permittivity and Born charges with their ground state (14 atoms, 4×4×4 k-mesh, 4×4×4 k-mesh for the density and further k-points of its own for the field's response): 6 s on 16 vCPUs (Intel Xeon).", "phono3py and FourPhonon, phonon Boltzmann transport with three-phonon scattering and randomly sampled four-phonon processes, after a fit of force constants to given forces (14 atoms, 729 three-phonon q-points): 9.3 min on 16 vCPUs (AMD EPYC).", "Together these used 5.6 vCPU-hours."]}}